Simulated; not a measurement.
{"formula": "FePd2Te6", "space_group": "C2/m", "property": "one free layer's structure and bands, and the energy to peel it off the crystal", "method": {"name": "r²SCAN+rVV10", "program": "dft", "known_error": "Layers with moments or a Hubbard U are all but untested against measurement, and in our tests of r²SCAN+rVV10 on others its exfoliation energies lay within the wide scatter of measurements for three crystals and 35% under the one measurement for a fourth, and of gapless layers only graphene has been compared, whose work function it put 0.3 eV too low."}, "notes": ["Energies are for each Å² that the layer has in the crystal.", "The layer's values leave out spin–orbit coupling.", "The free layer keeps the order of spins that it has within the crystal, and no other was tried.", "r²SCAN can give a metal moments that the real one lacks, so the layer's may be false, and so may the bands that it has with them.", "The shortest contact between the crystal's layers is Te–Te.", "The layer was relaxed with about 14 Å of vacuum between its images, keeping its symmetry, and wasn't tested for distortions or unstable vibrations. Its cell is converged to about 0.3% by its stress, with any steps made between relaxations in fixed cells.", "The space group and the ground state are the bulk crystal's, as are the sizes of the errors in the later notes, though their warnings about the method hold for the layer too.", "The remaining notes are on the crystal's structure and ground state.", "r²SCAN+rVV10 can give a metal moments that are too large, or that the real one lacks, and can choose the wrong order."], "caution": "Some of these results are doubtful; see the notes after them.", "values": {"exfoliation_energy_meV_per_Å2": 35.4, "exfoliation_energy_meV_per_atom": 163, "layer_band_gap_eV": 0.0, "layer_states_at_fermi_level_per_eV_per_atom": 0.2, "layer_band_overlap_eV": 0.37, "layer_work_function_eV": 4.75, "layer_magnetic_order": "antiferromagnetic", "layer_thickness_between_outermost_nuclei_Å": 2.91, "layer_strain_when_freed_percent": {"least": -3.8, "greatest": -2.9}, "layer_spacing_in_the_crystal_Å": 5.32, "shortest_contact_between_layers_Å": 3.4}, "structure": {"free_layer": {"layer_group_in_its_standard_setting": "c2/m11", "cell": {"a": 7.7, "b": 10.265, "gamma": 100.73}, "columns": ["element", "x", "y", "height_Å", "moment_within_its_sphere_μB"], "atoms": [["Fe", 0.0, 0.0, 0.0, 2.27], ["Fe", 0.5, 0.0, 0.0, -2.27], ["Pd", 0.1671, 0.6683, -0.017, 0.0], ["Pd", 0.6671, 0.6683, -0.017, 0.0], ["Pd", 0.3329, 0.3317, 0.017, 0.0], ["Pd", 0.8329, 0.3317, 0.017, 0.0], ["Te", 0.3885, 0.5531, -1.457, 0.0], ["Te", 0.8885, 0.5531, -1.457, 0.0], ["Te", 0.2239, 0.8942, -1.444, 0.0], ["Te", 0.7239, 0.8942, -1.444, 0.0], ["Te", 0.0542, 0.216, -1.437, -0.03], ["Te", 0.5542, 0.216, -1.437, 0.03], ["Te", 0.4458, 0.784, 1.437, 0.03], ["Te", 0.9458, 0.784, 1.437, -0.03], ["Te", 0.2761, 0.1058, 1.444, 0.0], ["Te", 0.7761, 0.1058, 1.444, 0.0], ["Te", 0.1115, 0.4469, 1.457, 0.0], ["Te", 0.6115, 0.4469, 1.457, 0.0]], "relaxed_in": "r²SCAN+rVV10"}, "bulk_crystal": {"cell": {"a": 12.72, "b": 4.001, "c": 8.708, "beta": 94.35}, "sites": [["Fe", "2a", 0, 0, 0], ["Pd", "4i", 0.3343, 0, 0.668], ["Te", "4i", 0.1353, 0, 0.5324], ["Te", "4i", 0.195, 0, 0.1304], ["Te", "4i", 0.4673, 0, 0.1942]], "relaxed_in": "r²SCAN+rVV10", "starting_structure": "a calculated one from the Alexandria database"}}, "ground_state": {"method": "r²SCAN+rVV10", "program": "dft", "energy_above_hull_meV_per_atom": 30, "magnetic_order": "antiferromagnetic"}, "notes_on_the_results": {"notes": ["The layer's bands overlap only slightly, and the method makes gaps too narrow, so the real layer may have one.", "The cell given is the layer's magnetic one, with 2 times the area of its chemical cell."]}, "run_times": {"this_property": ["r²SCAN+rVV10 single point, 11 runs (18 atoms, spin-polarised): from 84 s (48 k-points, cell with vacuum) to 8.7 min (546 k-points) on 16 vCPUs, summing to 43 min.", "r²SCAN+rVV10 relaxation in a fixed cell, 8 runs (18 atoms, 42 k-points, spin-polarised, cell with vacuum): from 51 s (5 steps) to 3.7 min (4 steps) on 16 vCPUs, summing to 12 min.", "r²SCAN+rVV10 single point with band energies, 2 runs (18 atoms, 48 k-points, spin-polarised, cell with vacuum): 1.8 min (bands at 44 k-points) and 4.2 min (bands at 127 k-points) on 16 vCPUs (AMD EPYC).", "Together these used 16 vCPU-hours."]}}